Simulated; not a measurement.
{"formula": "Co2Rh4Ir5", "space_group": "C2/m", "property": "relaxed structure and formation energy", "method": {"name": "r²SCAN", "program": "dft", "known_error": "On magnetic metals in our tests, it missed measured formation enthalpies by 0.08 eV per atom and volumes by 2% on average. Its competing phases and elements may have used any of our builds. Put on one zero, their energies agreed within 0.13 meV per atom in nine of ten, but about one magnetic run in fifty ended in another state."}, "notes": ["A learned potential took the relaxation's first steps, and DFT finished it. No distortion of lower symmetry was looked for, except any that an order of spins or orbitals brings, so the crystal may be unstable against one.", "The values with spin–orbit coupling rest on a further run, with no atom moved and the spins started along c. All the others leave it out.", "The hull is built from a list of measured and predicted phases of these elements, in the same method. Most of those were relaxed by a learned potential and then loosely by DFT, which in a few left the potential's cell as it was.", "In our tests the cohesive energies of 22 transition metals missed by 0.4 eV per atom on average, and a compound carries its elements' errors in proportion.", "The states at the Fermi level are averaged over about 0.1 eV.", "A label such as Rh1 counts that element's sites, in the structure's order.", "The formation energy is relative to ferromagnetic fcc Co (lower in r²SCAN than its usual form), fcc Rh and fcc Ir.", "Our list of phases has no other structure of this formula, so none was compared.", "r²SCAN puts the magnetic metals Cr, Fe and Co too low in energy beside many of their compounds, so one that has been made can seem unstable, most of all where that element is among its competing phases. In our tests, the formation energies of CoSb, Co₂P, Zr₂Co, HfCo₂, FeGe, FeSi and Cr₃Si lay about 0.1 to 0.2 eV per atom above measured ones, but those of Pt's alloys with Cr or Fe (CrPt₃, FePt, FePt₃ and Fe₃Pt) lay about as far below.", "r²SCAN can give a metal moments that are too large, or that the real one lacks, and can choose the wrong order."], "values": {"formation_energy_eV_per_atom": 0.016, "energy_above_hull_meV_per_atom": 43, "cohesive_energy_eV_per_atom": 6.06, "band_gap_eV": 0.0, "states_at_fermi_level_per_eV_per_atom": 1.06, "unenhanced_sommerfeld_coefficient_mJ_per_K2_per_mol_of_atoms": 2.49, "density_g_per_cm3": 16.61, "volume_Å3_per_atom": 13.55, "magnetic_order": "antiferromagnetic", "kind_of_order_is_decided_in_this_method": true, "net_moment_μB_per_formula_unit": 0.0, "formation_energy_with_spin_orbit_eV_per_atom": 0.008, "band_gap_with_spin_orbit_eV": 0.0, "states_at_fermi_level_with_spin_orbit_per_eV_per_atom": 1.07, "dimensions_of_bonding": 3, "is_polar": false, "nearest_neighbours_Å": {"Rh–Rh": 2.6, "Co–Rh": 2.63, "Co–Ir": 2.64, "Ir–Ir": 2.64, "Rh–Ir": 2.66}, "neighbours": {"Co": "5 Rh (2 at 2.63, 2 at 2.66 and 1 at 2.68 Å), 5 Ir (2 at 2.64 and 3 at 2.66 Å) and 2 Co at 2.69 Å [cuboctahedron]", "Rh1": "5 Ir (2 at 2.66 and 3 at 2.71 Å), 1 Co at 2.68 Å and 6 Rh (4 at 2.69 and 2 at 2.70 Å) [cuboctahedron]", "Rh2": "5 Rh (1 at 2.60 and 4 at 2.69 Å), 4 Co (2 at 2.63 and 2 at 2.66 Å) and 3 Ir (2 at 2.69 and 1 at 2.74 Å) [cuboctahedron]", "Ir1": "2 Co at 2.66 Å, 6 Ir (4 at 2.66 and 2 at 2.69 Å) and 4 Rh at 2.69 Å [cuboctahedron]", "Ir2": "7 Ir at 2.64 to 2.71 Å, 3 Rh (2 at 2.66 and 1 at 2.71 Å) and 2 Co at 2.66 Å [cuboctahedron]", "Ir3": "7 Ir at 2.64 to 2.71 Å, 2 Co at 2.64 Å and 3 Rh (2 at 2.71 and 1 at 2.74 Å) [cuboctahedron]"}, "lowest_mixture_of_other_formulas": [{"formula": "RhIr2", "space_group": "Immm", "share_of_atoms": 0.682, "formation_energy_eV_per_atom": -0.027, "structure_is_from": "Alexandria"}, {"formula": "Co7Rh6", "space_group": "R-3m", "share_of_atoms": 0.295, "formation_energy_eV_per_atom": -0.029, "structure_is_from": "our own calculations"}, {"formula": "Co", "share_of_atoms": 0.023}], "energy_above_that_mixture_meV_per_atom": 43}, "structure": {"cell": {"a": 17.52, "b": 2.685, "c": 6.547, "beta": 104.66}, "sites": [["Co", "4i", 0.0898, 0, 0.7283], ["Rh", "4i", 0.181, 0, 0.456], ["Rh", "4i", 0.4563, 0, 0.6333], ["Ir", "2a", 0, 0, 0], ["Ir", "4i", 0.2748, 0, 0.1834], ["Ir", "4i", 0.3643, 0, 0.9142]], "relaxed_in": "r²SCAN", "before_relaxation": {"source": "a calculated one from the Alexandria database", "space_group": "C2/m", "cell": {"a": 17.625, "b": 2.711, "c": 6.596, "beta": 104.87}, "sites": [["Co", "4i", 0.0905, 0, 0.7285], ["Rh", "4i", 0.1807, 0, 0.4541], ["Rh", "4i", 0.4567, 0, 0.634], ["Ir", "2a", 0, 0, 0], ["Ir", "4i", 0.2748, 0, 0.1835], ["Ir", "4i", 0.3645, 0, 0.9171]]}}, "run_times": {"relaxation_and_ground_state": ["The learned potential PET-OMat, first guess at the structure, which DFT may not use (11 atoms): 14 s on 4 vCPUs (AMD EPYC).", "r²SCAN single point (11 atoms, 60 k-points, spin-polarised): 40 s on 4 vCPUs (Intel Xeon).", "r²SCAN single point, 24 runs: from 7 s (11 atoms, 405 k-points, light settings) to 2.9 min (44 atoms, 100 k-points, spin-polarised, light settings) on 16 vCPUs, summing to 21 min.", "r²SCAN relaxation, 3 runs (spin-polarised, 5 steps): from 22 s (11 atoms, 320 k-points) to 1.9 min (22 atoms, 144 k-points) on 16 vCPUs (AMD EPYC), summing to 3.1 min.", "r²SCAN single point with band energies (22 atoms, 360 k-points, bands at 218 k-points, spin-polarised): 1.7 min on 16 vCPUs (AMD EPYC).", "r²SCAN single point with density of states (22 atoms, 96 k-points, 768-point k-mesh for the density of states, spin-polarised): 57 s on 16 vCPUs (AMD EPYC).", "r²SCAN+SOC single point with density of states (22 atoms, 96 k-points, 768-point k-mesh for the density of states): 3.4 min on 16 vCPUs (AMD EPYC).", "Together these used 8.2 vCPU-hours."]}}